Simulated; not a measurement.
{"material": "amorphous InGaZnO₄", "defect": "Nb in place of Ga", "method": "These results are calculated by density functional theory, in the hybrid HSE06 unless a key names another functional. The film is modelled by 6 periodic cells, with no surface, which were chosen from 8 for a low energy and a wide gap. First the learned potential PET-MAD-S 1.6 quenched them from the melt at about 60 K/ps, with springs to keep hot anions from pairing. r²SCAN then aged each by keeping whichever of over 100 local disturbances lowered it, and r²SCAN+rVV10 relaxed it to zero stress. Plain r²SCAN then relaxed its atoms once more. Each site is a random Ga atom of a cell. The film only relaxes about the defect, and isn't melted or annealed with it, so an impurity that was there during growth may be bonded otherwise. Our plane-wave PAW DFT code relaxed each charge at fixed volume and spin, first in r²SCAN (500 eV) from distorted starts and from the neighbouring charges' structures, and then in HSE06 (450 eV) from the best of those, at the k-point (¼, ¼, ¼), with Γ too for the band edges. Spin–orbit coupling and zero-point motion are left out. Charged cells have Kumagai and Oba's correction, and vertical levels that of Gake et al., both in our own code, with the film's dielectric constants from perturbation theory in r²SCAN, at Γ in one to three of its cells.", "known_error": "In our tests, mostly on vacancies, H and main-group guests in oxides and nitrides, a site's thermodynamic level in HSE06 moved by 0.05 eV in VASP at the same structures (root mean square), by 0.2 in a cell four times as large, and by 0.2 with 60% more starts, which moved a mean of six sites by 0.1. Most hardly moved, and a few by 1 eV or more. Those starts moved HSE06's vertical levels by 0.4 eV, and formation energies in both HSE06 and r²SCAN by 0.2, apart from two sites in Si₃N₄. Where we compared them, HSE06's gaps of such cells lay from about 1.5 eV under measured ones (SiO₂ and AlN) to about 1 over (Nb₂O₅), so whether a level near an edge is in a real film's gap isn't settled.", "check_against_measurements": "In HSE06, eleven vertical levels in amorphous oxides were 0.9 eV from measured absorption, photoemission and detrapping energies (root mean square), which misses our bar of 0.6, though an absorption also has the attraction that these leave out. The error in a change was 1.2 eV, against 2.1 for predicting none. HSE06's thermodynamic levels in two silicate glasses failed against redox potentials in melts: under 80% of pairs were in order, and changes were worse than predicting none. A melt compensates each charge and these cells don't, and the errors follow the defect's charge, by about 1 eV for each unit.", "definitions": "A level is the Fermi level at which two relaxed charges are equal in energy, whatever barrier lies between them. A vertical level keeps the atoms of its first charge, and has no attraction between electron and hole. Each method's edges are its own highest filled and lowest empty levels of the same cell with nothing added. They can be tail states, and they and the film's own traps can lie on the miscoordinated atoms that a fast quench leaves. U is the level at which a charge gains an electron less that at which it loses one. It is given only at sites where every carrier is on or beside the defect, and the spin on the Nb changes in both steps with no bond between anions made or broken, so its mean needn't be the difference of the mean levels. A carrier counts as spread if under about half of it lies in a sphere of 15 atoms' volume. So small a cell can't hold a shallow, hydrogen-like state. A state with no unpaired electron is spin-restricted. Each method has its own state of each charge, which is the lowest that it found, except that one with a spread carrier has to be 0.7 eV lower to count, and one with a carrier trapped elsewhere 0.5 eV. Charges that weren't tried can be lower, as the film itself can trap further carriers. A bond is any contact within 0.45 Å of the covalent radii's sum that no third atom bridges at over 80°. Formation energies have the Fermi level at the method's own valence edge, and exchange atoms with bcc Nb and α-Ga. They leave out what the glass itself gained, where undoing the defect shows a gain. If the Nb held all the change, its formal valence would be the charge plus 3. An atom's spin or share is that in its Voronoi cell.", "charges_tried": ["+2", "+1", "0", "−1"], "site": "5 of 6", "place_angstrom": [6.83, 8.03, 1.94], "bonds_of_the_Ga_that_was_there_in_r2scan": "O at 1.81, O at 1.82, O at 1.82, O at 1.88 Å", "the_host_cells_atoms_by_number_of_bonds_in_r2scan": {"Ga": {"4": 8, "5": 6, "6": 1}, "In": {"5": 9, "6": 6}, "O": {"3": 26, "4": 33, "5": 1}, "Zn": {"4": 9, "5": 6}}, "structure_before_relaxing_made_from_the_r2scan_host": {"lattice_angstrom": [[10.6, -0.059, 0.395], [-0.066, 11.175, 0.141], [0.393, 0.138, 10.858]], "positions_angstrom": {"Ga1": [1.38, 1.58, 4.5], "Ga2": [7.53, 7.0, 7.79], "Ga3": [9.62, 3.79, 11.62], "Ga4": [9.24, 5.79, 5.77], "Ga5": [1.79, 3.6, 10.09], "Ga6": [7.7, 9.01, 9.91], "Ga7": [8.9, 9.95, 2.84], "Ga8": [10.63, 9.94, 10.48], "Ga9": [6.16, 10.02, 4.34], "Ga10": [10.18, 0.3, 7.82], "Ga11": [4.55, 5.73, 8.02], "Ga12": [0.6, 0.94, 1.08], "Ga13": [3.79, 7.86, 2.95], "Ga14": [2.96, 10.73, 3.1], "In15": [4.74, 8.88, 8.29], "In16": [4.04, 1.18, 6.01], "In17": [5.61, 6.95, 5.17], "In18": [6.97, 5.19, 2.85], "In19": [2.23, 6.42, 6.03], "In20": [8.05, 1.34, 9.71], "In21": [6.56, 4.03, 5.97], "In22": [4.73, 2.64, 8.94], "In23": [10.04, 5.07, 8.82], "In24": [2.7, 0.05, 8.93], "In25": [8.59, 1.82, 3.44], "In26": [10.65, 8.45, 7.77], "In27": [0.81, 7.82, 3.64], "In28": [9.82, 7.12, 0.9], "In29": [0.23, 4.5, 3.02], "O30": [0.6, 2.84, 11.37], "O31": [8.21, 6.08, 9.19], "O32": [2.21, 4.14, 2.46], "O33": [0.51, 6.43, 2.05], "O34": [2.48, 11.25, 4.87], "O35": [0.88, 3.6, 8.49], "O36": [1.32, 8.24, 10.39], "O37": [10.33, 5.34, 10.89], "O38": [8.12, 6.76, 2.06], "O39": [5.58, 7.15, 3.04], "O40": [2.74, 2.77, 5.14], "O41": [0.54, 1.57, 6.31], "O42": [2.83, 6.67, 3.99], "O43": [5.39, 4.55, 9.18], "O44": [3.86, 10.44, 7.25], "O45": [8.47, 1.33, 7.61], "O46": [1.84, 1.09, 2.49], "O47": [6.68, 8.7, 5.5], "O48": [3.15, 2.37, 10.46], "O49": [8.86, 3.96, 2.55], "O50": [7.97, 11.05, 4.67], "O51": [1.2, -0.35, -0.07], "O52": [6.78, 8.56, 8.34], "O53": [3.13, 1.77, 7.86], "O54": [9.65, 8.81, 4.06], "O55": [5.58, 0.54, 4.77], "O56": [8.51, 3.34, 10.25], "O57": [6.19, 5.92, 7.02], "O58": [2.16, 9.14, 2.52], "O59": [5.65, 2.38, 6.96], "O60": [4.06, 10.01, 10.06], "O61": [4.07, 7.58, 6.56], "O62": [4.29, 9.35, 4.07], "O63": [10.51, 2.56, 4.36], "O64": [3.48, 7.29, 1.2], "O65": [7.12, 10.67, 10.28], "O66": [7.86, 2.65, 5.19], "O67": [10.95, 5.73, 5.14], "O68": [5.98, 4.92, 0.96], "O69": [9.68, 0.44, 2.34], "O70": [9.35, 9.18, 1.2], "O71": [4.34, 11.2, 1.99], "O72": [1.4, 8.38, 5.66], "O73": [4.21, 7.08, 9.25], "O74": [0.95, 6.62, 7.83], "O75": [9.0, 7.33, 6.73], "O76": [7.11, 1.85, 1.99], "O77": [5.32, 4.84, 4.45], "O78": [6.61, 8.07, 11.09], "O79": [1.01, 10.21, 8.31], "O80": [9.51, 10.02, 7.08], "O81": [9.87, 11.61, 9.85], "O82": [7.02, 9.69, 2.68], "O83": [9.47, 8.56, 9.65], "O84": [2.6, 5.19, 10.42], "O85": [4.55, 2.83, 2.53], "O86": [6.02, 1.85, 10.33], "O87": [9.13, 4.42, 7.02], "O88": [7.72, 5.6, 4.8], "O89": [3.25, 4.88, 7.04], "Zn90": [2.38, 8.95, 0.52], "Zn91": [7.26, 0.97, 6.08], "Zn92": [7.14, 4.77, 10.0], "Zn93": [3.66, 4.05, 3.83], "Zn94": [3.07, 9.4, 5.75], "Zn95": [8.57, 9.28, 5.63], "Zn96": [1.99, 3.18, 6.99], "Zn97": [5.28, 6.62, 10.97], "Zn98": [5.12, -0.26, 0.12], "Zn99": [5.55, 1.21, 2.92], "Zn100": [2.28, 5.76, 1.36], "Zn101": [5.82, 2.95, 1.01], "Zn102": [2.97, 2.49, 1.53], "Zn103": [9.54, 2.65, 6.36], "Zn104": [2.14, 6.77, 9.43], "Nb105": [6.83, 8.03, 1.94]}}, "gap_in_hse06_ev": 2.5, "gap_in_r2scan_ev": 1.34, "levels": [{"charges": "+2/+1", "above_valence_edge_in_hse06_ev": null, "below_conduction_edge_in_hse06_ev": null, "notes_on_hse06": ["Here there is no value, as a carrier is spread over the cell at charge +1."]}, {"charges": "+1/0", "above_valence_edge_in_hse06_ev": null, "below_conduction_edge_in_hse06_ev": null, "notes_on_hse06": ["Here there is no value, as a carrier is spread over the cell at charge +1 and 0."]}, {"charges": "0/−1", "above_valence_edge_in_hse06_ev": null, "below_conduction_edge_in_hse06_ev": null, "notes_on_hse06": ["Here there is no value, as a carrier is spread over the cell at charge 0 and −1."]}], "states_in_hse06": [{"charge": "+2", "unpaired_electrons": 0, "lowest_of_the_charges_tried_at_fermi_levels": "throughout the gap", "formation_energy_in_r2scan_ev": -4.88, "correction_included_in_hse06_ev": 0.74, "bonds_of_the_added_Nb": "O at 1.80, O at 1.86, O at 1.93, O at 1.99, O at 2.03 Å", "unpaired_electrons_tried_in_either_method": [0], "starts": {"HSE06": 1, "r²SCAN": 6}, "largest_force_ev_per_angstrom": 0.009, "relaxed_positions_of_atoms_that_moved_over_0.15_angstrom": {"Ga7": [8.79, 10.08, 3.02], "Ga8": [10.74, 9.89, 10.3], "Ga9": [5.88, 9.9, 4.37], "Ga11": [4.53, 5.84, 7.86], "Ga12": [0.51, 0.89, 0.97], "In17": [5.76, 6.85, 5.14], "In18": [6.97, 4.68, 2.85], "O38": [7.98, 6.39, 1.94], "O39": [5.6, 7.33, 3.05], "O43": [5.31, 4.72, 9.22], "O46": [1.72, 1.0, 2.39], "O48": [3.25, 2.51, 10.47], "O49": [9.07, 3.91, 2.53], "O50": [8.28, 11.16, 4.59], "O55": [5.69, 0.47, 4.86], "O61": [4.18, 7.42, 6.53], "O62": [4.13, 9.31, 4.12], "O68": [5.8, 4.83, 0.98], "O69": [9.46, 0.45, 2.03], "O70": [8.77, 8.84, 1.46], "O73": [4.07, 7.13, 9.16], "O76": [6.95, 2.47, 2.44], "O82": [6.88, 9.72, 2.82], "O84": [2.67, 5.31, 10.53], "O85": [4.35, 2.71, 2.56], "Zn91": [7.38, 0.91, 6.0], "Zn94": [2.94, 9.5, 5.75], "Zn97": [4.74, 6.03, 10.82], "Zn100": [2.18, 5.85, 1.53], "Zn101": [5.55, 2.88, 1.01], "Zn102": [2.75, 2.51, 1.57], "Nb105": [6.99, 7.97, 1.87]}}, {"charge": "+1", "unpaired_electrons": 1, "carriers": "some spread over the cell", "bonds_of_the_added_Nb": "O at 1.80, O at 1.86, O at 1.93, O at 1.99, O at 2.03 Å", "atoms_with_most_spin": [{"atom": "In22", "spin": 0.03, "from_the_added_atom_angstrom": 7.1, "bonds": "O at 2.08, O at 2.08, O at 2.13, O at 2.16, O at 2.17 Å"}], "unpaired_electrons_tried_in_either_method": [1], "starts": {"HSE06": 2, "r²SCAN": 8}, "largest_force_ev_per_angstrom": 0.008, "relaxed_positions_of_atoms_that_moved_over_0.15_angstrom": {"Ga6": [7.74, 9.14, 9.83], "Ga7": [8.78, 10.08, 3.02], "Ga8": [10.74, 9.89, 10.3], "Ga9": [5.87, 9.9, 4.37], "Ga11": [4.53, 5.84, 7.87], "Ga12": [0.5, 0.89, 0.97], "In17": [5.76, 6.85, 5.14], "In18": [6.96, 4.68, 2.85], "O38": [7.98, 6.4, 1.94], "O39": [5.6, 7.33, 3.05], "O43": [5.31, 4.71, 9.23], "O46": [1.71, 1.0, 2.39], "O48": [3.24, 2.5, 10.47], "O49": [9.06, 3.91, 2.53], "O50": [8.27, 11.16, 4.6], "O61": [4.17, 7.42, 6.52], "O62": [4.13, 9.31, 4.12], "O68": [5.8, 4.83, 0.98], "O69": [9.45, 0.45, 2.03], "O70": [8.77, 8.84, 1.46], "O73": [4.07, 7.12, 9.16], "O76": [6.95, 2.46, 2.43], "O82": [6.88, 9.72, 2.82], "O84": [2.66, 5.3, 10.52], "O85": [4.34, 2.71, 2.55], "Zn94": [2.93, 9.5, 5.75], "Zn97": [4.74, 6.03, 10.82], "Zn100": [2.17, 5.85, 1.52], "Zn101": [5.54, 2.89, 1.01], "Zn102": [2.74, 2.51, 1.57], "Nb105": [6.98, 7.97, 1.86]}}, {"charge": "0", "unpaired_electrons": 0, "carriers": "some spread over the cell", "bonds_of_the_added_Nb": "O at 1.80, O at 1.86, O at 1.93, O at 2.00, O at 2.03 Å", "other_minima": [{"uncorrected_energy_over_this_in_hse06_ev": 0.63, "unpaired_electrons": 2}], "unpaired_electrons_tried_in_either_method": [0, 2], "starts": {"HSE06": 4, "r²SCAN": 12}, "largest_force_ev_per_angstrom": 0.013, "relaxed_positions_of_atoms_that_moved_over_0.15_angstrom": {"Ga6": [7.74, 9.14, 9.84], "Ga7": [8.78, 10.08, 3.02], "Ga8": [10.75, 9.89, 10.3], "Ga9": [5.87, 9.89, 4.37], "Ga11": [4.53, 5.83, 7.87], "Ga12": [0.5, 0.89, 0.97], "In17": [5.76, 6.85, 5.14], "In18": [6.96, 4.68, 2.85], "O38": [7.98, 6.4, 1.94], "O39": [5.6, 7.33, 3.04], "O43": [5.32, 4.71, 9.23], "O46": [1.71, 1.0, 2.39], "O48": [3.24, 2.49, 10.47], "O49": [9.06, 3.91, 2.53], "O50": [8.27, 11.16, 4.6], "O61": [4.17, 7.41, 6.52], "O62": [4.13, 9.3, 4.12], "O68": [5.81, 4.84, 0.98], "O69": [9.45, 0.45, 2.03], "O70": [8.77, 8.84, 1.47], "O73": [4.09, 7.12, 9.16], "O76": [6.95, 2.46, 2.42], "O82": [6.88, 9.71, 2.82], "O84": [2.66, 5.3, 10.52], "O85": [4.34, 2.72, 2.55], "Zn94": [2.93, 9.5, 5.75], "Zn97": [4.75, 6.03, 10.82], "Zn100": [2.17, 5.85, 1.51], "Zn101": [5.55, 2.89, 1.0], "Zn102": [2.74, 2.51, 1.56], "Nb105": [6.99, 7.96, 1.86]}}, {"charge": "−1", "unpaired_electrons": 1, "carriers": "some spread over the cell", "bonds_of_the_added_Nb": "O at 1.78, O at 1.94, O at 2.02, O at 2.13, O at 2.24 Å", "atoms_with_most_spin": [{"atom": "Nb105", "spin": 0.79}], "other_minima": [{"uncorrected_energy_over_this_in_hse06_ev": 0.35, "unpaired_electrons": 1}], "unpaired_electrons_tried_in_either_method": [1, 3], "starts": {"HSE06": 3, "r²SCAN": 15}, "largest_force_ev_per_angstrom": 0.012, "relaxed_positions_of_atoms_that_moved_over_0.15_angstrom": {"Ga6": [8.01, 9.53, 9.05], "Ga7": [8.91, 10.1, 3.07], "Ga8": [10.51, 9.9, 10.61], "Ga9": [5.96, 9.9, 4.35], "O38": [8.08, 6.68, 1.87], "O39": [5.73, 7.3, 3.0], "O50": [8.37, 11.15, 4.75], "O65": [7.01, 10.71, 9.94], "O70": [9.06, 9.12, 1.32], "O71": [4.41, 11.06, 1.96], "O78": [6.37, 8.19, 11.01], "O79": [0.91, 10.26, 8.18], "O80": [9.08, 9.95, 7.47], "O81": [9.71, 11.48, 9.89], "O82": [7.01, 9.88, 2.81], "Zn99": [5.63, 1.09, 2.87], "Nb105": [7.0, 8.27, 1.59]}}]}